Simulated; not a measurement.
{"formula": "C20H10Br2N2", "space_group": "C2/c", "property": "effective masses", "method": {"name": "r²SCAN+rVV10 without spin–orbit coupling or phonons, as the bare bands' conductivity masses, averaged over each edge's carriers at 300 K", "program": "The DFT code and BoltzTraP2 26.3.1"}, "notes": ["A carrier's mass is the harmonic mean over directions.", "The distance to the next band is the least at one k-point, among the states within 0.1 eV of the edge.", "Values are capped at 50 mₑ. A heavier mass is only rough, and the interpolation's noise can make it far too light.", "Coordinates of k are in the reciprocal axes of the conventional cell."], "caution": "The crystal's structure or ground state is in some doubt; see the notes after the results.", "values": {"electron_mass_mₑ": 3.3, "electron_masses_by_direction_mₑ": {"at 7° from the normal to the ab plane": 2.0, "at 7° from a": 2.5, "along b": "over 50"}, "electron_density_of_states_mass_mₑ": 3.6, "effective_density_of_conduction_states_at_300_K_per_cm3": 1.7e+20, "conduction_bottom_at": "zone-boundary point k = (0.5, 0.5, 0)", "distance_to_the_next_conduction_band_eV": 0.01, "hole_mass_mₑ": 3.1, "hole_masses_by_direction_mₑ": {"at 2° from the normal to the ab plane": 1.5, "at 2° from a": 3.5, "along b": "over 50"}, "hole_density_of_states_mass_mₑ": 3.7, "effective_density_of_valence_states_at_300_K_per_cm3": 1.8e+20, "valence_top_at": "zone-boundary point k = (0.5, 0.5, 0)", "distance_to_the_next_valence_band_eV": 0.0}, "structure": {"cell": {"a": 3.831, "b": 26.486, "c": 14.615, "beta": 96.32}, "sites": [["C", "8f", 0.0607, 0.1852, 0.2058], ["C", "8f", 0.0665, 0.094, 0.2063], ["C", "8f", 0.0683, 0.0079, 0.2062], ["C", "8f", 0.0701, 0.0859, 0.7055], ["C", "8f", 0.1248, 0.1405, 0.1633], ["C", "8f", 0.1356, 0.0397, 0.6622], ["C", "8f", 0.1454, 0.1308, 0.6603], ["C", "8f", 0.1682, 0.416, 0.4675], ["C", "8f", 0.2274, 0.3701, 0.4247], ["C", "8f", 0.2354, 0.4605, 0.4238], ["H", "8f", 0.0674, 0.4172, 0.5339], ["H", "8f", 0.1071, 0.1669, 0.6922], ["H", "8f", 0.1739, 0.3348, 0.4581], ["H", "8f", 0.1934, 0.4967, 0.4549], ["H", "8f", 0.2185, 0.1401, 0.096], ["N", "8f", 0.1346, 0.0506, 0.1642], ["Br", "8f", 0.1418, 0.2458, 0.1438]], "relaxed_in": "r²SCAN+rVV10", "starting_structure": "a measured one from the Crystallography Open Database"}, "ground_state": {"method": "r²SCAN+rVV10", "program": "dft", "energy_above_hull_meV_per_atom": 288, "magnetic_order": "none"}, "notes_on_the_results": {"notes": ["Electrons, whose edge lies at the zone-boundary point k = (0.5, 0.5, 0): 2.01 mₑ at 7° from the normal to the ab plane, 2.50 at 7° from a and 360 along b, with a harmonic mean of 3.33. Their density-of-states mass, with all bands and valleys, is 3.56 mₑ. At the edge's own wavevector, the next band lies 0.18 eV higher. Among the states within 0.1 eV of the edge, that vertical distance falls to about 0.01 eV.", "Holes, whose edge lies at the zone-boundary point k = (0.5, 0.5, 0): 1.46 mₑ at 2° from the normal to the ab plane, 3.45 at 2° from a and 100 along b, with a harmonic mean of 3.05. Their density-of-states mass, with all bands and valleys, is 3.74 mₑ. At the edge's own wavevector, the next band lies 0.10 eV lower. Among the states within 0.1 eV of the edge, that vertical distance falls to zero.", "The remaining notes are on the crystal's structure and ground state.", "In our tests on crystals of molecules, so narrow a gap in r²SCAN+rVV10 was typically 25 to 40% narrower than HSE06's, which may itself be too narrow."], "on_the_method": {"known_error": "We have no test on crystals of molecules or on bands as narrow as its electrons' and holes', whose masses depend strongly on the functional, and whose real carriers often hop as small polarons."}}, "run_times": {"this_property": ["r²SCAN+rVV10 single point with band energies, 5 runs (68 atoms, 15 k-points): from 9 s (bands at 2 k-points) to 1.9 min (bands at 320 k-points) on 16 vCPUs, summing to 4.8 min.", "BoltzTraP2, band interpolation and Boltzmann transport (68 atoms, 6 bands, 201 irreducible k-points): 4 s on 4 vCPUs (Intel Xeon).", "Together these used 77 vCPU-minutes."]}}